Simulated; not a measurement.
{"formula": "LaMnSi2", "space_group": "Cmcm", "property": "magnetic ground state among collinear orders", "method": {"name": "r²SCAN", "program": "dft", "known_error": "On metals of V to Ni other than oxides and halides in our tests, it told rightly whether a magnet has a net moment or is an antiferromagnet in 82 of 96, made strong magnets' net moments 14% too large on average, and gave moments to 13 of 22 that have no magnetic order."}, "notes": ["The moments are spins alone, and a site's is that within a sphere whose radius is about 0.4 of its atom's shortest bond.", "r²SCAN can give a metal moments that are too large, or that the real one lacks, and can choose the wrong order."], "caution": "Some of these results are doubtful; see the notes after them.", "structure": {"cell": {"a": 4.267, "b": 17.693, "c": 4.159}, "sites": [["La", "4c", 0, 0.0995, 0.25], ["Mn", "4c", 0, 0.7508, 0.25], ["Si", "4c", 0, 0.3272, 0.25], ["Si", "4c", 0, 0.4668, 0.25]], "relaxed_in": "r²SCAN", "starting_structure": "a measured one from the Crystallography Open Database"}, "values": {"magnetic_order": "antiferromagnetic", "kind_of_order_is_decided_in_this_method": true, "net_moment_μB_per_formula_unit": 0.0, "site_moments_μB": {"La": [0.03, -0.03], "Mn": [3.5, -3.5]}, "list_of_orders": [{"order": "the ground state's order (spins opposed in all of the Mn–Mn pairs at 2.99 Å and none at 9.07 Å)", "energy_meV_per_magnetic_atom": -78}, {"order": "spins opposed in all of the Mn–Mn pairs at 2.99 Å and all at 9.07 Å", "energy_meV_per_magnetic_atom": -63}, {"order": "spins opposed in half of the Mn–Mn pairs at 2.99 Å and none at 9.07 Å", "energy_meV_per_magnetic_atom": -33}, {"order": "spins opposed in half of the Mn–Mn pairs at 2.99 Å and half at 9.07 Å", "energy_meV_per_magnetic_atom": -27}, {"order": "parallel spins", "energy_meV_per_magnetic_atom": 0}]}, "measured": ["The measured magnetic order is ferromagnetic, by magnetisation measurements, on a polycrystal (Domienikan et al., AIP Advances, 2017).", "The measured net moment is 1.8 μB per formula unit, extrapolated to infinite field, at 4.2 K, by magnetic measurements, on a polycrystal (quoted by Malaman et al., Journal of Magnetism and Magnetic Materials, 1990).", "The measured ordered moment of its Mn atoms is 2.07 ± 0.19 μB, at 2 K, by neutron diffraction, on a powder (Malaman et al., Journal of Magnetism and Magnetic Materials, 1990).", "A real order can be non-collinear, or repeat over a longer distance than any of the few arrangements that are calculated.", "A measured moment includes the orbital part, which a calculation without spin–orbit coupling leaves out.", "An ordered moment that is measured by neutrons includes the orbital part, and in an antiferromagnet is lowered by zero-point fluctuations of the spins, while a calculated one is the spin within a sphere.", "Measured: net moment 0.45 μB/atom (extrapolated to infinite field, at 4.2 K, by magnetic measurements, on a polycrystal).", "Measured: saturation moment per atom 0.45 μB (powder, 4.2 K, magnetisation extrapolated to infinite field)."], "ground_state": {"method": "r²SCAN", "program": "dft", "energy_above_hull_meV_per_atom": 0}, "notes_on_the_results": {"notes": ["By their coarse meshes of k-points, the list's energies can be several meV off.", "Spins are opposed in all of the Mn–Mn pairs at 2.98 Å and in none at 4.16 Å. The spins form alternating (100) layers, 2.1 Å apart.", "This is the lowest state found from eight collinear starts. The list's distances and energies, per Mn, are from rougher runs with fewer k-points, on the structure relaxed from parallel spins. With the two compared states relaxed and with the full k-points, this state lies 81 meV per Mn below parallel spins. The list leaves out further states, from −15.7 up."]}}